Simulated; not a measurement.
{"formula": "Cs2KMnF6", "space_group": "Fm-3m", "property": "relaxed structure and ground state", "method": {"name": "PBE+D3", "program": "dft", "in_general": "The crystal is relaxed with density functional theory in a plane-wave PAW code, using PBE+D3, with spin. That is PBE, a GGA functional, with the D3(BJ) correction for dispersion forces. DFT starts from a learned potential's guess (PET-MAD or PET-OMat) where that lies near the starting structure, and from the starting structure too where the guess goes far. A few collinear magnetic orders are tried wherever a moment survives, and the relaxation keeps the starting symmetry unless such an order lowers it. All this is at 0 K, for perfectly ordered crystals, without zero-point energy, spin–orbit coupling or a Hubbard U."}, "caution": "Some of these results are doubtful; see the notes after them.", "values": {"volume_Å3_per_atom": 18.92, "density_g_per_cm3": 4.16, "formation_energy_eV_per_atom": -2.772, "band_gap_eV": 0.39, "least_direct_gap_eV": 0.46, "magnetic_order": "ferromagnetic", "net_spin_moment_μB_per_formula_unit": 4.0, "largest_atomic_spin_moment_μB": 3.17}, "structure": {"cell": {"a": 9.113}, "sites": [["Cs", "8c", 0.25, 0.25, 0.25], ["K", "4a", 0, 0, 0], ["Mn", "4b", 0.5, 0.5, 0.5], ["F", "24e", 0.2846, 0, 0]], "relaxed_in": "PBE+D3", "starting_structure": "a calculated one from the Materials Project", "before_relaxation": {"space_group": "Fm-3m", "cell": {"a": 9.218}, "sites": [["Cs", "8c", 0.25, 0.25, 0.25], ["K", "4a", 0, 0, 0], ["Mn", "4b", 0.5, 0.5, 0.5], ["F", "24e", 0.2842, 0, 0]]}}, "notes_on_the_results": {"notes": ["Relaxed Cs₂KMnF₆: space group Fm-3m, 10 atoms in the primitive cell, 18.92 Å³ per atom, 4.16 g/cm³", "Neighbours: Cs has 12 F at 3.24 Å [CsF₁₂ cuboctahedron]. K has 6 F at 2.59 Å [KF₆ octahedron]. Mn has 6 F at 1.96 Å [MnF₆ octahedron]. F has 1 Mn at 1.96 Å, 1 K at 2.59 Å and 4 Cs at 3.24 Å. The shortest Cs–K distance is 3.95 Å and Cs–Mn 3.95 Å.", "Formation energy: −2.772 eV per atom, from bcc Cs (space group Im-3m), bcc K (space group Im-3m), antiferromagnetic γ-Mn (space group I4/mmm, not its usual form) and F₂ molecules.", "Magnetism: undecided, since the lowest states are too close to rank with confidence. One has opposed spins and no net moment, and the results here are for another, which is ferromagnetic, with a net moment of 4.00 μB per formula unit (μ₀M = 0.247 T). The moments within atomic spheres, whose radii are about 0.4 of each atom's shortest bond and so grow with it, are Mn 3.17; F 0.05 and 0.02 μB.", "No state is clearly lower than this one, of those found from ten collinear starts. On one structure close to the final one, rougher runs with fewer k-points give the states these energies in meV per Mn, by the share of Mn–Mn pairs that are opposed: half at 6.41 Å, −0.1; parallel, 0; all at 6.41 Å, +0.2. With each relaxed and with the full k-points, the best other state lies 0.1 meV per Mn lower. That is within these runs' error, and here parallel spins are shown. In the rougher runs, an opposed order at +0.2 meV per Mn has a gap in PBE+D3 that is 0.05 eV wider than parallel spins'.", "The starting symmetry leaves electrons in a partly filled degenerate level, so strains that split it were tried too, and led to this state.", "Parallel spins gain 120 meV per Mn on leaving the crystal's symmetry, under which the electrons share a degenerate level's orbitals equally. That comes from filling some of those orbitals rather than others, together with the distortion, and mostly from the filling if the atoms hardly move.", "That distortion strains the crystal by up to 2.4% and shifts atoms by up to 0.07 Å, which is averaged out in the structure above. Before that averaging, Mn has 6 F (2 at 1.85 and 4 at 2.02 Å).", "Band gap (PBE+D3): 0.39 eV, indirect, from L to X. Both edges belong to the majority spin. The least direct gap within one spin is 0.46 eV, at X."]}, "run_times": {"this_calculation": ["The learned potential PET-OMat, first guess at the structure, which DFT may not use (10 atoms): 10 s on 4 vCPUs (Intel Xeon).", "PBE+D3 single point, 16 runs (spin-polarised): from 3 s (10 atoms, 4×4×4 k-mesh, light settings) to 15 s (20 atoms, 64 k-points, light settings) on 4 vCPUs, summing to 96 s.", "PBE+D3 single point (20 atoms, 108 k-points, spin-polarised): 8 s on 16 vCPUs (AMD EPYC).", "PBE+D3 relaxation (10 atoms, 6×6×6 k-mesh, spin-polarised, 4 steps): 7 s on 4 vCPUs (AMD EPYC).", "PBE+D3 relaxation (10 atoms, 192 k-points, spin-polarised, 11 steps): 10 s on 16 vCPUs (AMD EPYC).", "PBE+D3 single point with band energies, 2 runs (10 atoms, 192 k-points, spin-polarised): 8 s (bands at 21 k-points) and 12 s (bands at 71 k-points) on 4 vCPUs (AMD EPYC).", "s-dftd3, D3 dispersion energies at several volumes (10 atoms): 1 s on 4 vCPUs (AMD EPYC).", "Together these used 14 vCPU-minutes."]}}